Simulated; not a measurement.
{"formula": "Sr3CuMnO6", "space_group": "C2/c", "property": "electronic permittivity and Born charges", "method": {"name": "HSE06 perturbation theory, with the ions held, on the structure from r²SCAN+U (U = 1.7 eV on Mn), in its magnetic order and averaged over that order's domains", "program": "dft", "known_error": "In our tests of HSE06 on 15 magnetic insulators, beside four in which it gave no value or didn't finish, the electronic permittivity was typically 6% from the measured one, and no crystal's mean error was much over 10%, except in two compounds of Eu, whose values were 20 and 51% too high."}, "notes": ["The indices and the reflectance, at normal incidence, hold well below the gap and above the vibrations, and the polarisability is by Clausius and Mossotti's relation. A single permittivity is a mean over directions, and the single index and the reflectance follow from the mean electronic permittivity. The principal indices are listed lowest first, and the birefringence is their spread.", "Tensors have x along a and y in the plane of a and b, and a Born tensor is that of the atom at its site's listed position, with a row for each direction of the field. An element's sites are numbered in the structure's order.", "The structure's stability wasn't tested in HSE06.", "The remaining notes are on the crystal's structure and ground state.", "r²SCAN binds monovalent Cu in oxides too weakly against divalent Cu and the metal, by about 0.1 eV for each Cu atom in our test against measurement. So it makes Cu₂O unstable against CuO and Cu, though the real one is stable.", "r²SCAN+U can choose the wrong magnetic order, or give one to a crystal that really has none."], "caution": "The crystal's structure or ground state is in some doubt; see the notes after the results.", "structure": {"cell": {"a": 9.092, "b": 9.65, "c": 6.635, "beta": 93.45}, "sites": [["Sr", "4e", 0, 0.1018, 0.25], ["Sr", "8f", 0.1843, 0.4262, 0.38], ["Cu", "4e", 0, 0.7009, 0.25], ["Mn", "4c", 0.25, 0.25, 0], ["O", "8f", 0.0622, 0.3356, 0.0393], ["O", "8f", 0.1478, 0.0821, 0.9278], ["O", "8f", 0.2166, 0.3118, 0.7233]], "relaxed_in": "r²SCAN+U (U = 1.7 eV on Mn)", "starting_structure": "a calculated one from the Open Quantum Materials Database"}, "values": {"electronic_permittivity": 4.25, "refractive_index": 2.06, "principal_refractive_indices": [1.982, 2.018, 2.183], "birefringence": 0.201, "reflectance_below_the_gap": 0.12, "electronic_polarisability_Å3_per_formula_unit": 18.0, "electronic_permittivity_tensor": [[4.45, 0, 0.41], [0, 4.07, 0], [0.41, 0, 4.24]], "born_charges_e": [{"site": "Sr1", "mean": 2.67, "tensor": [[2.98, 0, -0.29], [0, 2.63, 0], [-0.29, 0, 2.39]]}, {"site": "Sr2", "mean": 2.59, "tensor": [[2.21, 0.09, -0.19], [0.25, 2.81, 0.33], [-0.19, 0.23, 2.76]]}, {"site": "Cu", "mean": 1.74, "tensor": [[2.51, 0, 0.89], [0, 0.72, 0], [0.92, 0, 2.0]]}, {"site": "Mn", "mean": 3.82, "tensor": [[4.07, -0.33, 0.95], [0.06, 3.88, -0.09], [0.91, -0.27, 3.52]]}, {"site": "O1", "mean": -2.2, "tensor": [[-2.8, 0.69, -0.07], [0.58, -1.71, -0.18], [-0.1, -0.09, -2.08]]}, {"site": "O2", "mean": -2.33, "tensor": [[-2.09, -0.57, -0.23], [-0.63, -3.05, -0.27], [-0.24, -0.39, -1.86]]}, {"site": "O3", "mean": -2.18, "tensor": [[-2.1, 0.25, -0.29], [0, -1.66, 0.53], [-0.23, 0.51, -2.77]]}]}, "ground_state": {"method": "r²SCAN+U", "program": "dft", "energy_above_hull_meV_per_atom": 16, "magnetic_order": "antiferromagnetic"}, "notes_on_the_results": {"notes": ["The remaining notes are on the crystal's structure and ground state.", "The crystal has moments on Cu, which has no U, and in our tests on such compounds the gap in r²SCAN+U was typically a third of HSE06's."]}, "run_times": {"this_property": ["HSE06 single point (22 atoms, 16 k-points, spin-polarised): 57 s on 16 vCPUs (Intel Xeon).", "HSE06 DFPT permittivity and Born charges with their ground state (22 atoms, 16 k-points, further k-points of its own for the field's response, spin-polarised): 12 min on 32 vCPUs (Intel Xeon).", "Together these used 6.8 vCPU-hours."]}}